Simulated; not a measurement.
{"formula": "Cr4Ir5Zn", "space_group": "P4/mmm", "property": "electric field gradients and quadrupole couplings", "method": {"name": "r²SCAN", "program": "dft", "known_error": "These runs use the DFT code's usual PAW data, as the ground state did."}, "notes": ["The gradients are for atoms at rest. Vzz is the tensor's principal value of largest size. A coupling is the size of eQVzz/h, for the isotope's tabulated quadrupole moment Q (Stone, IAEA, INDC(NDS)-0833, 2021). A site's number counts its element's sites in the structure's order.", "Spin–orbit coupling is left out, which can move the gradients at and beside Ir. In our tests it moved some heavy elements' by next to nothing, and Bi's in Bi₂Se₃ by over half.", "The gradients are those of the magnetic state, whose order, uneven filling of the orbitals or slight distortion can give a site a gradient or an asymmetry that the structure's symmetry forbids. Where it makes a site's atoms differ, the largest is given. An NQR line leaves out the hyperfine field of that order, which would split it.", "The remaining notes are on the crystal's structure and ground state.", "r²SCAN puts the magnetic metals Cr, Fe and Co too low in energy beside many of their compounds, so one that has been made can seem unstable, most of all where that element is among its competing phases.", "r²SCAN can give a metal moments that are too large, or that the real one lacks, and can choose the wrong order.", "r²SCAN's large moments on Cr made several metals' volumes over 5% too large in our tests."], "caution": "Some of these results are doubtful; see the notes after them.", "values": {"sites": {"Cr1": {"Vzz_1e21_V_per_m2": -0.85, "asymmetry": 0.0, "isotope": "53Cr", "quadrupole_coupling_size_MHz": 3.09, "highest_NQR_line_MHz": 1.54}, "Cr2": {"Vzz_1e21_V_per_m2": -1.76, "asymmetry": 0.0, "isotope": "53Cr", "quadrupole_coupling_size_MHz": 6.4, "highest_NQR_line_MHz": 3.2}, "Ir1": {"Vzz_1e21_V_per_m2": 10.3, "asymmetry": 0.0, "Vzz_axis": "along c", "isotope": "191Ir", "quadrupole_coupling_size_MHz": 203, "highest_NQR_line_MHz": 101}, "Ir2": {"Vzz_1e21_V_per_m2": 11.6, "asymmetry": 0.0, "Vzz_axis": "along c", "isotope": "191Ir", "quadrupole_coupling_size_MHz": 228, "highest_NQR_line_MHz": 114}, "Ir3": {"Vzz_1e21_V_per_m2": 16.8, "asymmetry": 0.0, "Vzz_axis": "along c", "isotope": "191Ir", "quadrupole_coupling_size_MHz": 332, "highest_NQR_line_MHz": 166}, "Zn": {"Vzz_1e21_V_per_m2": -1.15, "asymmetry": 0.0, "isotope": "67Zn", "quadrupole_coupling_size_MHz": 3.4, "highest_NQR_line_MHz": 1.02}}}, "structure": {"cell": {"a": 2.736, "c": 18.165}, "sites": [["Cr", "2g", 0, 0, 0.1006], ["Cr", "2g", 0, 0, 0.3029], ["Ir", "1c", 0.5, 0.5, 0], ["Ir", "2h", 0.5, 0.5, 0.2013], ["Ir", "2h", 0.5, 0.5, 0.3987], ["Zn", "1b", 0, 0, 0.5]], "relaxed_in": "r²SCAN", "starting_structure": "a calculated one from the Alexandria database"}, "ground_state": {"method": "r²SCAN", "program": "dft", "energy_above_hull_meV_per_atom": 17, "magnetic_order": "antiferromagnetic"}, "notes_on_the_results": {"notes": ["By Löwdin's projections in the DFT code, Ir1's d orbitals hold 7.96 electrons, and dxy + dx²−y² − (dxz + dyz)/2 − dz² is −0.07, with z along the axis of Vzz; Ir2's d orbitals hold 7.96 electrons, and dxy + dx²−y² − (dxz + dyz)/2 − dz² is −0.09, with z along the axis of Vzz; Ir3's d orbitals hold 8.13 electrons, and dxy + dx²−y² − (dxz + dyz)/2 − dz² is −0.11, with z along the axis of Vzz. These counts move charge from anions to cations, so they compare only between sites with like neighbours, and to about 0.03 electron. A positive imbalance makes Vzz more positive, but uneven p orbitals, which aren't counted, often outweigh it.", "The gradient at Ir1, Ir2 and Ir3 is less sure than the known error says.", "At Cr1, Cr2 and Zn, a coarser mesh of k-points may change the gradient by up to a quarter, or by 0.04 × 10²¹ V/m² where it is small."]}, "run_times": {"this_property": ["r²SCAN single point with electric field gradients (20 atoms, 676 k-points, spin-polarised): 56 s on 16 vCPUs (AMD EPYC).", "r²SCAN single point with electric field gradients on a coarser k-mesh as a check (20 atoms, 324 k-points, spin-polarised): 4.9 min on 4 vCPUs (Intel Xeon).", "r²SCAN single point (20 atoms, 324 k-points, spin-polarised): 44 s on 16 vCPUs (AMD EPYC).", "Together these used 46 vCPU-minutes."]}}